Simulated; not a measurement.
{"formula": "ZnMn2O4", "space_group": "I4_1/amd", "property": "the optical frequencies, with the atoms that move in each", "method": {"name": "lattice dynamics at Γ, starting from the crystal as relaxed in B3LYP", "program": "our DFT code", "run_in": "B3LYP", "as_run": ["Our DFT code calculated the vibrations at Γ by perturbation theory in B3LYP, for the relaxed crystal, in its magnetic order and averaged over that order's domains. The force constants come from a coarser k-mesh than usual, on which soft polar vibrations come out too soft."], "in_general": "The harmonic frequencies at the zone centre of the primitive cell are calculated in the ground state's own method and magnetic order, for a metal or an insulator. They leave out the longitudinal shift, anharmonicity and the rest of the zone, so they can't show that a crystal is stable. Against 15 or more crystals' measurements, r²SCAN's and HSE06's highest frequency was typically 2 or 3% off, more if soft. Our DFT code gives the force constants, or VASP the forces on displaced atoms, from which our own scripts take them. The scripts impose the crystal's symmetry and the acoustic sum rule, and find the modes."}, "notes": ["Our DFT code calculated the vibrations at Γ by perturbation theory in B3LYP, for the relaxed crystal, in its magnetic order and averaged over that order's domains. The force constants come from a coarser k-mesh than usual, on which soft polar vibrations come out too soft."], "structure": {"origin_choice": 2, "cell": {"a": 5.743, "c": 9.434}, "sites": [["Zn", "4a", 0, 0.75, 0.125], ["Mn", "8d", 0, 0, 0.5], ["O", "16h", 0, 0.0267, 0.2535]], "relaxed_in": "B3LYP", "starting_structure": "a measured one from the Crystallography Open Database"}, "values": {"lowest_optical_vibration_at_Γ_in_cm⁻¹": 130, "highest_vibration_at_Γ_without_the_longitudinal_shift_in_cm⁻¹": 679}, "notes_on_the_results": {"notes": ["Optical vibrations at Γ in cm⁻¹, each with the element that has the largest share of its kinetic energy: 130 (×2, 79% Mn), 162 (×2, 58% Mn), 168 (86% Zn), 169 (55% Zn), 172 (×2, 93% Zn), 187 (94% Mn), 228 (85% Mn), 239 (×2, 47% O), 272 (74% O), 279 (93% Mn), 288 (×2, 95% O), 313 (100% O), 346 (87% O), 349 (×2, 68% O), 384 (74% Mn), 387 (100% O), 395 (54% Mn), 400 (100% O), 460 (59% O), 468 (85% O), 469 (×2, 97% O), 486 (×2, 68% O), 521 (93% O), 595 (80% O), 596 (×2, 100% O), 602 (×2, 70% O), 636 (99% O), 654 (89% O), 679 (100% O). In a polar crystal these are the transverse frequencies.", "Each element's frequency in cm⁻¹, if one of its atoms moved in every primitive cell, all in step, with the other atoms held, as a root mean square over sites and directions: Zn 193, Mn 308 and O 462. The root mean square of all the frequencies at Γ, with the three acoustic ones as zero, is 393 cm⁻¹."]}, "run_times": {"this_calculation": ["Our DFT code, B3LYP DFPT Γ-point phonons with their ground state (14 atoms, 3×3×3 k-mesh, spin-polarised): 19 min on 16 vCPUs (AMD EPYC)."]}}